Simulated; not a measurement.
{"material": "amorphous SiO₂/largely crystalline HfO₂ with an oxide layer of C, at 3.6×10¹⁴ cations/cm²", "family": "thinner and thicker dipole layers between amorphous silica and largely crystalline hafnia", "design": {"dopant": "C", "codopant": null, "share": 50, "cations": 4}, "added_cations_1e14_per_cm2": {"C": 3.63}, "method": "Learned potentials made this structure. NEP89 quenched the two films, and PET-MAD relaxed them, and then, with every mass set to 25 u, melted the middle of the stack at 5000 K, held it at 3200 K for 4.5 ps, cooled it to 1400 K in 9 ps and then to 100 K, and relaxed it. r²SCAN at 500 eV (PAW, Γ point, dipole correction) then relaxed it for up to 12 steps, towards 0.12 eV/Å. Atoms tagged 0 stayed where the potentials put them, and those tagged 2 moved as one body. The undoped stacks' and crystalline oxides' values were calculated beforehand in the DFT code, with the same PAW files. A threshold shift is the vacuum step of a blank, which is the same stack with a layer of HfO₂, less this stack's. In trials with C alone, at eight cations a cell, no chain of bonds joined the silica to the hafnia in 12 of 16 cells. The shift of such a cell is that of two separate faces with the oxide between them, and not of a bonded gate stack. About half of the carbon was free CO₂. The blank's layer has as many cations as this one. What HSE06 adds to the blank is taken from a blank with eight. No cell was tested for whether bonds still join the silica to the hafnia.", "check_against_measurements": "At this dose the method failed its check. With La, Al and Y, mean shifts from the blank were 0.165 V off, where predicting no shift gives 0.166, though the three came out in the measured order. From the stack with no layer, which wasn't the check's zero, they were 0.05 V off. The measured values were interpolated or scaled from other doses, and the other elements and quantities are unchecked at this one. No measured shift was compared for C.", "limits": "There is no silicon channel, gate metal or fixed charge, and the layer was put at the interface by hand. The potentials have no explicit long-range electrostatics. PET-MAD's energies favour large dipoles more than r²SCAN's do, so it probably exaggerates differences between layers. The slab's free faces can set its gap. The melt's height is fixed by an assumed volume for each oxide, which the added thickness mostly repeats.", "note": "This is one small glass. Its step scatters from glass to glass by 0.6 to 1.2 V, depending on the layer, so only the mean of many is a prediction. A state's shares are as the DFT code divides it among the atoms, and another division would give other shares.", "zero_of_the_shifts": "The blank only adds HfO₂ to HfO₂, which should shift nothing, yet its vacuum step lies 0.21 ± 0.05 V from that of the stack with no layer, for an unknown cause. So the zero of these shifts is unsure by about that much, and those from the blank were mostly more negative than the measured ones.", "left_out_of_the_mean_because": "the gap was under 0.2 eV", "r2SCAN": {"vacuum_step_hafnia_less_silica_eV": -2.957, "slab_gap_eV": 0.056, "highest_filled_state_shares": {"O": 0.95, "Si": 0.05, "Hf": 0.0, "C": 0.0}, "lowest_empty_state_shares": {"O": 0.38, "Si": 0.0, "Hf": 0.61, "C": 0.0}, "threshold_shift_V": 1.897, "largest_force_left_eV_per_angstrom": 1.22, "dopants": {"C": {"effective_coordination_number": 2.21, "oxygen_bond_angstrom": 1.189, "share_of_its_oxygens_on_Si": 0.22, "share_of_its_oxygens_on_Hf": 0.33}}, "Si_O_Si_bridges": 42, "oxygens_on_one_Si": 12, "O_O_bonds": 0}, "structure_from_the_learned_potentials": {"cell_angstrom": [10.5, 10.5, 28.0], "elements": "O O Si O O O O Si Si O O Si O O O Si O O Si Si Si O O Si O O O Si O O Si Si O O O O O Si Si O O O Si Si O O Si O O Si O O O O O O O O O Si O Si Si O O O O Si Si O O Si Hf O O O Hf Hf O O O Hf O Hf O Hf Hf O O Hf Hf O O O O Hf O O O O Hf Hf O Hf Hf O O O O O O O O O Hf Hf Hf Hf O O O O O Hf O O Hf O O O O Hf O O O Hf Hf O O O Hf O O O C C C O O O O O O O C O", "tags": "100010111010110001101101111100110011101101010001000101011110010100001000112212121111212222222122211212122112112211121222122111111112122211221221111111111111", "positions_angstrom": [[2.559, 5.363, 14.488], [0.514, 7.755, 7.868], [7.578, 5.099, 5.906], [5.448, 2.96, 7.26], [1.385, 7.945, 10.911], [6.96, 9.418, 5.689], [10.328, 9.505, 13.483], [2.142, 4.59, 13.116], [2.689, 0.498, 9.364], [1.35, 4.02, 5.322], [0.806, 7.704, 15.312], [0.034, 3.964, 6.306], [1.163, 0.944, 9.8], [3.232, 3.725, 12.282], [3.249, 5.728, 5.552], [6.077, 6.374, 8.16], [7.47, 6.648, 5.332], [9.914, 6.535, 9.682], [10.134, 0.41, 9.939], [3.808, 7.034, 6.316], [4.527, 3.628, 11.269], [5.113, 2.142, 11.466], [5.039, 7.69, 5.487], [9.122, 10.428, 12.816], [1.628, 5.677, 12.009], [3.845, 6.86, 11.017], [5.648, 10.049, 11.712], [5.407, 6.419, 11.191], [6.71, 7.757, 7.593], [0.316, 5.029, 7.498], [4.492, 0.676, 11.827], [10.334, 3.645, 14.758], [4.504, 6.445, 7.69], [2.979, 3.756, 7.393], [3.081, 9.417, 15.24], [3.361, 0.17, 10.791], [9.838, 9.271, 10.002], [4.164, 3.02, 8.217], [10.354, 7.878, 10.469], [9.567, 0.756, 11.449], [4.05, 3.232, 5.069], [1.935, 5.98, 9.345], [5.555, 2.891, 5.654], [10.46, 9.049, 15.053], [9.461, 0.794, 8.5], [3.743, 1.508, 8.626], [9.966, 0.881, 6.971], [6.043, 9.316, 14.237], [0.534, 10.145, 6.658], [2.902, 4.169, 5.802], [2.411, 9.718, 8.397], [6.176, 6.379, 9.771], [6.595, 4.036, 5.142], [5.447, 4.895, 11.763], [0.008, 2.388, 6.694], [1.022, 10.281, 15.641], [6.143, 7.471, 12.196], [7.337, 3.278, 9.851], [7.997, 9.318, 12.422], [0.559, 6.25, 8.509], [9.084, 4.483, 5.741], [6.427, 9.025, 12.668], [1.488, 8.949, 7.312], [4.284, 3.827, 9.663], [8.576, 0.774, 6.161], [6.12, 1.372, 5.479], [6.996, 5.216, 7.442], [7.029, 0.372, 6.415], [2.286, 6.568, 10.822], [2.605, 8.134, 6.426], [6.599, 0.377, 8.04], [6.583, 7.89, 5.969], [10.01, 4.236, 17.573], [8.233, 0.687, 17.097], [6.485, 5.56, 22.923], [1.566, 0.312, 21.117], [6.856, 3.736, 18.725], [2.677, 9.059, 21.398], [9.545, 7.296, 12.017], [9.343, 3.811, 20.918], [8.605, 0.867, 13.995], [7.425, 9.234, 17.089], [5.51, 10.177, 16.955], [9.04, 7.125, 18.723], [4.043, 2.062, 22.887], [1.452, 1.839, 17.591], [0.091, 0.309, 22.504], [4.096, 0.313, 20.923], [9.292, 2.062, 22.878], [2.68, 2.062, 21.407], [7.927, 5.56, 21.395], [9.29, 5.565, 22.874], [6.487, 9.055, 22.923], [7.847, 2.08, 19.381], [1.234, 2.06, 22.931], [5.342, 0.307, 22.508], [4.094, 3.809, 20.923], [4.474, 4.117, 16.282], [5.756, 8.704, 18.944], [6.812, 3.808, 21.116], [3.67, 3.898, 18.67], [5.34, 7.307, 22.501], [5.648, 5.738, 15.117], [5.341, 3.808, 22.508], [7.929, 2.059, 21.4], [0.094, 6.198, 17.916], [5.37, 5.276, 18.663], [1.563, 3.81, 21.117], [3.205, 9.057, 19.135], [3.974, 0.733, 13.348], [9.341, 7.309, 20.912], [6.813, 0.309, 21.113], [8.494, 9.213, 18.953], [0.003, 4.997, 15.672], [4.912, 0.263, 15.022], [0.088, 3.81, 22.506], [1.724, 6.179, 16.128], [2.677, 5.562, 21.401], [1.233, 5.563, 22.925], [9.345, 0.314, 20.916], [9.07, 9.06, 15.844], [4.091, 7.308, 20.917], [6.486, 2.056, 22.927], [9.327, 0.717, 18.811], [8.082, 3.66, 17.102], [7.689, 7.304, 17.344], [8.028, 2.028, 15.479], [1.917, 3.971, 17.429], [5.266, 2.586, 18.496], [0.604, 0.191, 18.218], [10.354, 2.593, 18.637], [0.088, 7.31, 22.498], [6.13, 1.802, 15.187], [1.56, 7.31, 21.106], [4.043, 9.058, 22.873], [7.927, 9.059, 21.393], [4.661, 10.3, 18.865], [2.766, 2.047, 19.138], [6.811, 7.309, 21.106], [1.235, 9.057, 22.923], [4.289, 7.094, 18.784], [9.292, 9.061, 22.868], [4.042, 5.563, 22.878], [0.898, 3.61, 13.546], [2.316, 10.28, 15.682], [8.916, 6.304, 12.163], [8.484, 3.378, 9.924], [8.802, 3.508, 14.346], [10.492, 2.562, 16.027], [2.911, 5.648, 19.375], [8.318, 5.363, 12.371], [9.639, 3.489, 10.014], [3.33, 6.874, 17.068], [8.222, 5.384, 19.238], [5.051, 4.943, 15.691], [2.862, 0.859, 16.241]]}, "structure_after_r2SCAN": {"cell_angstrom": [10.5, 10.5, 28.0], "elements": "O O Si O O O O Si Si O O Si O O O Si O O Si Si Si O O Si O O O Si O O Si Si O O O O O Si Si O O O Si Si O O Si O O Si O O O O O O O O O Si O Si Si O O O O Si Si O O Si Hf O O O Hf Hf O O O Hf O Hf O Hf Hf O O Hf Hf O O O O Hf O O O O Hf Hf O Hf Hf O O O O O O O O O Hf Hf Hf Hf O O O O O Hf O O Hf O O O O Hf O O O Hf Hf O O O Hf O O O C C C O O O O O O O C O", "tags": "100010111010110001101101111100110011101101010001000101011110010100001000112212121111212222222122211212122112112211121222122111111112122211221221111111111111", "positions_angstrom": [[2.537, 5.118, 14.205], [0.514, 7.755, 7.868], [7.578, 5.099, 5.906], [5.448, 2.96, 7.26], [1.511, 7.865, 11.003], [6.96, 9.418, 5.689], [10.39, 9.453, 13.026], [2.144, 4.353, 12.838], [2.72, 0.484, 9.338], [1.35, 4.02, 5.322], [0.904, 7.491, 14.688], [0.034, 3.964, 6.306], [1.22, 0.977, 9.814], [3.334, 3.565, 12.116], [3.249, 5.728, 5.552], [6.077, 6.374, 8.16], [7.47, 6.648, 5.332], [9.996, 6.55, 9.737], [10.188, 0.444, 9.88], [3.808, 7.034, 6.316], [4.668, 3.51, 11.189], [5.203, 1.999, 11.383], [5.039, 7.69, 5.487], [9.1, 10.369, 12.523], [1.601, 5.443, 11.766], [3.897, 6.677, 11.06], [5.42, 10.006, 12.361], [5.463, 6.266, 11.179], [6.71, 7.757, 7.593], [0.316, 5.029, 7.498], [4.338, 0.701, 11.879], [10.287, 3.436, 14.285], [4.504, 6.445, 7.69], [2.979, 3.756, 7.393], [3.178, 9.209, 14.756], [3.43, 0.052, 10.735], [10.022, 9.287, 10.079], [4.164, 3.02, 8.217], [10.482, 7.878, 10.547], [9.493, 0.865, 11.3], [4.05, 3.232, 5.069], [2.004, 6.018, 9.229], [5.555, 2.891, 5.654], [10.599, 8.863, 14.542], [9.461, 0.794, 8.5], [3.743, 1.508, 8.626], [9.966, 0.881, 6.971], [6.411, 8.974, 14.34], [0.534, 10.145, 6.658], [2.902, 4.169, 5.802], [2.411, 9.718, 8.397], [6.213, 6.333, 9.767], [6.595, 4.036, 5.142], [5.589, 4.746, 11.737], [0.008, 2.388, 6.694], [1.136, 10.041, 15.241], [6.177, 7.337, 12.194], [7.221, 3.12, 9.772], [7.982, 9.238, 12.087], [0.559, 6.25, 8.509], [9.084, 4.483, 5.741], [6.543, 8.829, 12.677], [1.488, 8.949, 7.312], [4.36, 3.827, 9.632], [8.576, 0.774, 6.161], [6.12, 1.372, 5.479], [6.996, 5.216, 7.442], [7.029, 0.372, 6.415], [2.344, 6.464, 10.748], [2.605, 8.134, 6.426], [6.599, 0.377, 8.04], [6.583, 7.89, 5.969], [9.996, 4.071, 17.112], [8.145, 0.486, 16.532], [6.309, 5.407, 22.389], [1.39, 0.159, 20.583], [6.732, 3.59, 18.224], [2.501, 8.906, 20.865], [9.604, 7.155, 12.047], [9.166, 3.657, 20.384], [8.518, 0.636, 13.774], [7.394, 9.067, 16.177], [5.457, 10.044, 16.517], [8.838, 7.016, 18.184], [3.866, 1.909, 22.353], [1.304, 1.579, 17.102], [-0.086, 0.155, 21.97], [3.92, 0.159, 20.389], [9.115, 1.908, 22.344], [2.504, 1.908, 20.874], [7.75, 5.406, 20.861], [9.113, 5.411, 22.34], [6.31, 8.902, 22.389], [7.699, 1.904, 18.84], [1.057, 1.907, 22.397], [5.165, 0.153, 21.974], [3.917, 3.656, 20.39], [4.21, 3.785, 15.851], [5.501, 8.543, 18.625], [6.636, 3.654, 20.582], [3.52, 3.736, 18.179], [5.164, 7.154, 21.967], [5.634, 5.152, 14.638], [5.164, 3.655, 21.975], [7.752, 1.906, 20.867], [-0.073, 6.076, 17.406], [5.217, 5.106, 18.145], [1.387, 3.657, 20.584], [2.984, 8.908, 18.599], [3.632, 1.002, 13.304], [9.164, 7.155, 20.378], [6.637, 0.155, 20.58], [8.373, 9.032, 18.499], [-0.088, 4.804, 15.183], [4.948, 0.092, 14.62], [-0.088, 3.656, 21.972], [1.654, 5.993, 15.734], [2.5, 5.408, 20.867], [1.056, 5.409, 22.391], [9.168, 0.16, 20.382], [9.229, 8.817, 15.35], [3.915, 7.154, 20.383], [6.309, 1.903, 22.393], [9.149, 0.477, 18.293], [8.025, 3.511, 16.627], [7.498, 7.218, 16.778], [7.933, 1.978, 15.09], [1.703, 3.834, 16.978], [5.136, 2.45, 18.018], [0.446, -0.036, 17.708], [10.225, 2.36, 18.132], [-0.088, 7.156, 21.964], [6.039, 1.694, 14.749], [1.383, 7.157, 20.572], [3.867, 8.904, 22.339], [7.75, 8.905, 20.859], [4.472, 10.127, 18.363], [2.602, 1.891, 18.634], [6.634, 7.156, 20.572], [1.058, 8.903, 22.389], [4.184, 6.938, 18.295], [9.116, 8.907, 22.335], [3.865, 5.409, 22.345], [0.925, 3.323, 13.156], [2.432, 10.045, 15.288], [9.024, 6.121, 11.888], [8.362, 3.291, 9.69], [8.775, 3.317, 13.817], [10.413, 2.351, 15.548], [2.752, 5.498, 18.841], [8.434, 5.166, 11.832], [9.514, 3.484, 9.634], [3.263, 6.75, 16.558], [7.996, 5.294, 18.728], [4.907, 4.489, 15.229], [2.949, 0.564, 15.949]]}, "run_times": ["melt and quench of 2 cells with the learned potential PET-MAD, 64 runs (156 atoms): 2,138 to 4,787 s each on 4 vCPUs (AMD EPYC, Intel Xeon).", "r²SCAN relaxation, 121 runs (156 atoms): 128 to 679 s each on 16 vCPUs (AMD EPYC, Intel Xeon).", "HSE06 single point, 3 runs (156 atoms): 426 to 552 s each on 16 vCPUs (AMD EPYC)."]}